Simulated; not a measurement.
{"property": "core-level binding energies and their shifts (XPS)", "surface": "Si₀.₅Ge₀.₅(100)-(2×1), with one Cl on each dimer atom", "species": "NH3 (ammonia), adsorbed whole. Its N is bonded to 1 Si of the surface. It donates 2 hydrogen bonds.", "structure_from": "r²SCAN+rVV10 in our DFT code relaxed it, after a search with a learned potential. It's the lowest structure found in which the adsorbate stays whole, and its reactions, which may lead lower, weren't searched for. In that functional it lies at -0.53 eV from the clean slab and the free adsorbate.", "series": ["Core levels after adsorption of the hydrides of C, N, O and F on Si₀.₅Ge₀.₅(100)-(2×1), with one Cl on each dimer atom, changing the element", "Core levels after adsorption of the hydrides of group 15 on Si₀.₅Ge₀.₅(100)-(2×1), with one Cl on each dimer atom, changing the element", "Core levels after adsorption of NHx on Si₀.₅Ge₀.₅(100)-(2×1), with one Cl on each dimer atom, changing the number of H", "Core levels after adsorption of NH3 on the Cl-ended (100) faces of Si and Ge, changing the share of Ge", "Core levels after adsorption of NH3 on Si₀.₅Ge₀.₅(100), changing how the surface is ended"], "slab": "The slab was cut from the bulk crystal, with 7 atomic layers and an H-capped back. The lowest 2 layers and their H are held. Here its cell has 28 Si, 28 Ge, 19 H, 8 Cl and N in all, on 1.22 nm², which makes 0.82 of the added species per nm². The alloy is one random arrangement, with each layer half Ge and every dimer Si–Ge, whereas Ge gathers at a real face.", "definition": "A binding energy is the energy that takes one electron out of that atom's core shell, with the other electrons relaxed and the nuclei held, as in the main line of an X-ray photoelectron spectrum (XPS). It counts from the clean face's vacuum level, with the substrate's own lines held where they are on the clean face, as spectra are aligned in practice. A measured spectrum counts from the sample's Fermi level, and so lies several eV lower, so it's the distances between the lines here, the substrate's included, that compare with one. A shift is this line less the other, so that a positive one is a higher binding energy. Its initial-state part is the change in the depth of the shell's Kohn–Sham level without a hole, and its final-state part is the rest, which is negative where the hole is better screened. Satellites, multiplets and vibrations are left out.", "method": "Plane-wave PAW DFT in VASP 6.6.1, in r²SCAN, HSE06 and PBEsol, all on that one structure, with a cutoff of 450 eV, real-space projectors, Gaussian smearing of 0.05 eV, a shifted 2×2 mesh, and the Coulomb kernel cut off across the vacuum. The PAW files are Si_GW, Ge_d, H, Cl_GW and N_GW. Each energy is the difference of two self-consistent total energies, with and without the hole (ΔSCF). The hole is spherical and has no spin, and the rest of the core is frozen. The runs have no spin. The electron leaves the slab. Our own classical correction turns the thin slab, with a hole in every cell, into a thick solid with one hole. It treats the hole as a charge in a layered dielectric (after Komsa and Pasquarello, Phys. Rev. Lett. 110, 095505, 2013), whose permittivity is the slab's own answer to a field in r²SCAN. With a hole the bands' fillings are held, with few or no empty bands, so VASP's warnings of too few bands and of their order are expected. The energy is minimised until a step gains under 3 meV, or for at most 16 steps (twice, if those still gain over 30), in PBEsol from the ground state's orbitals, and then in each other functional from the last one's. That aims at the state which grows out of the ground state, though where the hole pulls an empty level down, electrons can drift into it. Ge's 3d shell is in the valence, so a hole in its 3p shell stands in for one in 3d. HSE06 took one point of that mesh, plus r²SCAN's change from there to the whole mesh. Charges are Bader's, from critic2, and count the hole's own. They're only a rough guide to a shift, since a hole makes its atom's basin swell, and the border between two atoms of one element moves easily. So a species' gain of Bader electrons overstates what the hole draws from the slab, most of all where its atom is bonded to the surface. A bond here is a distance within about 0.4 Å of the sum of two covalent radii.", "scale": "The calculation gives only differences, so each functional is made to match one measured line of each element, which no shift depends on: N 1s at 405.52 eV in NH3 gas (as given by Jana and Herbert, 2023); Si 2p3/2 at 107.1 eV in SiH4 gas (our estimate from the 107.3 eV that Ozaki et al., 2016 give for Si 2p, which we take for the doublet's centre); Ge 3d5/2 at 36.85 eV in GeH4 gas (our estimate from the unresolved doublet's 36.9 eV in Perry and Jolly, 1973, on a later calibration).", "known_errors": "Our lab check was on bare and ended faces of Si, Ge, diamond and SiC, small organic molecules on Si and Ge, and bare III–V faces. r²SCAN missed 31 measured shifts between two lines of one element in one sample by 0.12 eV on average, or 25% of their mean size (HSE06 by 0.12 eV and PBEsol by 0.14 eV), and by 0.6 at most, and had the right sign in 24 of the 25 of 0.2 eV or more. It missed 6 distances between lines of unlike elements by 0.17 eV on average, or 0.06% (HSE06 by 0.16 eV and PBEsol by 0.24 eV), and by 0.3 at most. In a change of those from one species or surface to another it missed by 0.23 eV, or 25% of the changes' mean size. That met our own marks. On the molecules by which we chose the PAW files, r²SCAN's shifts differed on average from those of all-electron PySCF, whose whole core relaxes, by 0.04 eV for N (1%; 8 molecules; 0.02 eV in the final-state part alone), 0.18 eV for Si (7%; 6 molecules; 0.11 eV in the final-state part alone) and 0.04 eV for Ge (1%; 5 molecules; 0.10 eV in the final-state part alone). In tests on a few insulators and semiconductors, a line moved by 0.03 eV on average and 0.16 at most with the holes twice as far apart, at the same coverage (21 holes, in PBEsol); by 0.03 eV on average and 0.10 at most with a thicker slab (9 holes, in PBEsol); by 0.01 eV on average and 0.08 at most with a finer k-mesh (15 holes, in PBEsol); by 0.03 eV on average and 0.13 at most with a cutoff of 600 eV and exact projectors (9 holes, in r²SCAN). Between our thin slabs of one compound, the distance of the substrate's own lines from each other varies by up to about 0.4 eV (0.7 in SrTiO₃). No shift of a surface species from a free molecule was checked against measurements, and such a one also has the error of the face's vacuum level. The lines are for this coverage, and include the field of the species in the other cells. In three PBEsol tests outside metals, a quarter of the coverage moved a line by 0.14 to 0.37 eV, or 14 to 27% of the species' change to the vacuum level. A line also depends on its structure: bonds 0.02 Å shorter moved one molecule's Hf 4f by 0.22 eV.", "substrate": {"about": "Its own lines are of a hole on one atom near the clean slab's middle, which is only 6 Å under its outermost atoms, moved by their initial-state shifts to the mean of that element's atoms there.", "binding_energy_eV": {"Si 2p3/2": {"r²SCAN": 105.31, "HSE06": 105.43, "PBEsol": 105.36}, "Ge 3d5/2": {"r²SCAN": 34.98, "HSE06": 35.11, "PBEsol": 34.96}}, "standard_deviation_of_those_atoms'_levels_in_r²SCAN_eV": {"Si": 0.14, "Ge": 0.1}, "electronic_permittivity_in_the_slab's_middle_in_r²SCAN": 12.6, "change_of_the_vacuum_level_from_the_clean_face's_in_r²SCAN_eV": -0.34}, "lines": [{"line": "N 1s", "atom": "N1", "which_is": "N in NH3, bonded to 3 H, and to Si of the surface", "atoms_like_it_with_itself": 1, "bond_lengths_ang": {"H": [1.02, 1.02, 1.02], "surface Si": [2.08]}, "hydrogen_bonds": ["donated to Cl, 2.45 Å from the H", "donated to Cl, 2.45 Å from the H"], "height_over_the_clean_face's_outermost_heavy_atom_ang": -1.2, "binding_energy_eV": {"r²SCAN": 405.64, "HSE06": 405.66, "PBEsol": 405.45}, "shifts": [{"from": "free NH3's N bonded to 3 H", "eV": {"r²SCAN": 0.12, "HSE06": 0.14, "PBEsol": -0.07}, "initial-state_part_in_r²SCAN_eV": 3.33, "final-state_part_in_r²SCAN_eV": -3.21}], "in_r²SCAN": {"bader_charge_without_and_with_the_hole_e": [-1.42, -1.4], "species'_gain_of_bader_electrons_with_the_hole": 0.25, "correction_for_the_hole's_images_already_included_eV": 2.47}}, {"line": "Si 2p3/2", "atom": "Si2", "which_is": "surface Si bonded to Si and 3 Ge, and to N of the species", "atoms_like_it_with_itself": 1, "bond_lengths_ang": {"Si": [2.36], "Ge": [2.41, 2.43, 2.62], "species N": [2.08]}, "height_over_the_clean_face's_outermost_heavy_atom_ang": -2.8, "binding_energy_eV": {"r²SCAN": 105.88, "HSE06": 106.04, "PBEsol": 105.88}, "shifts": [{"from": "the substrate's own line", "eV": {"r²SCAN": 0.57, "HSE06": 0.61, "PBEsol": 0.52}, "initial-state_part_in_r²SCAN_eV": 0.51, "final-state_part_in_r²SCAN_eV": 0.06}], "in_r²SCAN": {"bader_charge_without_and_with_the_hole_e": [0.77, -0.38], "correction_for_the_hole's_images_already_included_eV": 2.34}}], "agreement_of_the_functionals": {"shifts_whose_sign_they_agree_on": 1, "shifts_whose_sign_they_disagree_on": 0, "other_shifts_within_0.1_eV_of_zero_in_one_or_more": 1, "their_mean_span": "0.15 eV, or 45% of the shifts' mean size"}, "clean_face's_top_atoms'_binding_energies_in_r²SCAN_eV": ["Si bonded to Cl and 3 Ge, 2.0 Å deep: 106.12", "Si bonded to Cl, Si and 2 Ge, 2.1 Å deep: 106.08", "Si bonded to Cl, 2 Si and Ge, 2.1 Å deep: 106.07"], "structure": {"about": "In Å, with z along the outward normal. The atoms with lines are numbered, and the rest of the species and the slab's nearest atoms follow.", "cell_ang": [[11.067, 0.0, 0.0], [0.0, 11.067, 0.0], [0.0, 0.0, 22.0]], "atoms": ["N1 0.00 0.00 0.00", "Si2 0.95 -0.90 -1.62", "H 0.15 1.00 0.12", "H -1.01 -0.15 0.05", "H 0.37 -0.44 0.85", "Si 3.03 -0.13 -0.83", "Ge 0.19 -3.05 -0.83", "Ge -0.29 0.33 -3.30", "Cl -3.20 0.30 1.05", "Cl -0.35 3.17 1.15", "Cl -0.40 -2.84 1.29", "Ge 2.25 -2.23 -3.46", "Cl 2.88 0.44 1.16", "Si -3.67 0.83 -0.90", "Ge -1.85 1.80 -2.11", "Ge -0.91 3.70 -0.90"]}, "run_times": ["the ground state of a slab in VASP, in PBEsol and then r²SCAN, with its answer to a field (84 atoms): 941 s on 16 vCPUs (AMD EPYC).", "the ground state of a slab in VASP, in PBEsol and then r²SCAN and then HSE06 (84 atoms): 1,433 s on 16 vCPUs (AMD EPYC).", "a core hole of a slab in VASP, in PBEsol and then r²SCAN, 2 runs (84 atoms): 392 to 607 s each on 16 vCPUs (AMD EPYC, Intel Xeon).", "a core hole of a slab in VASP, in PBEsol and then r²SCAN and then HSE06, 2 runs (84 atoms): 949 to 979 s each on 16 vCPUs (AMD EPYC)."]}